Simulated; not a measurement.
{"formula": "Ba2MoN3", "space_group": "P-1", "property": "refractive index and optical absorption", "method": {"name": "r²SCAN by independent particles, moved to HSE06's gap, without excitons, local fields, phonons or spin–orbit coupling", "program": "dft", "known_error": "In our tests on 54 crystals with direct gaps over 1.2 eV, it missed the refractive index measured below the gap by 3% on average, while Abbe numbers were about a quarter too high, and absorption near the edge was often only half the measured."}, "notes": ["The onsets share the error of HSE06's gap. In our tests on 150 semiconductors to which it gave 1 to 4 eV, HSE06 missed the measured gap by 0.3 eV on average, and was up to about 1 eV too narrow in ionic ones.", "Coordinates of k are in the reciprocal axes of the conventional cell."], "values": {"refractive_index_at_long_wavelengths": 2.61, "electronic_permittivity": 6.79, "refractive_index_at_589_nm": 2.89, "refractive_index_at_589_nm_by_polarisation": {"at 28° from a": 2.7, "at 44° from b": 2.87, "at 46° from c": 3.11}, "birefringence_at_long_wavelengths": 0.227, "birefringence_at_589_nm": 0.407, "abbe_number": null, "onset_of_direct_absorption_at_1_per_μm_eV": 1.46, "onset_above_band_gap_eV": 0.12, "onset_of_direct_absorption_at_10_per_μm_eV": 2.31, "direct_absorption_at_589_nm_per_μm": 8.0, "efficiency_of_an_ideal_solar_cell_0.5_μm_thick_by_direct_absorption_percent": 29.1}, "structure": {"cell": {"a": 6.201, "b": 6.446, "c": 7.196, "alpha": 72.34, "beta": 67.64, "gamma": 63.36}, "sites": [["Ba", "2i", 0.0799, 0.1911, 0.1804], ["Ba", "2i", 0.3411, 0.5666, 0.2958], ["Mo", "2i", 0.3571, 0.059, 0.6864], ["N", "2i", 0.1148, 0.3506, 0.7446], ["N", "2i", 0.3165, 0.9107, 0.4967], ["N", "2i", 0.4142, 0.8374, 0.9082]], "relaxed_in": "r²SCAN", "starting_structure": "a guess, made by putting other elements into a known structure and scaling its cell"}, "ground_state": {"method": "r²SCAN", "program": "dft", "energy_above_hull_meV_per_atom": 0, "magnetic_order": "none"}, "notes_on_the_results": {"notes": ["Every transition is moved up by 0.59 eV, which makes the least direct gap 1.37 eV, as in HSE06. The band gap in HSE06 is 1.34 eV, and without phonons nothing is absorbed between the two.", "The transition across r²SCAN's least direct gap, at a point near k = (0.01, −0.31, 0.18), is weak: its Kane energy 2|p|²/m is 0.04 eV, as a mean over polarisations. No transition at that point up to 3.0 eV higher has a mean Kane energy of 1 eV.", "Some polarisation reaches 1 per μm at 1.39 eV, and at 1.91 eV all of them do, a spread of 0.52 eV. The first polarisation lies at 34° from c and the last at 56° from a, 62° apart.", "Up to 8 eV, the mean ε₂, smoothed by 0.1 eV, has peaks of 2.4 at 2.4 eV, 5.5 at 3.7 eV and 6.9 at 7.1 eV.", "Light of 589 nm lies above the direct gap, so the index there is the real part of a complex one, which we haven't tested and which can change fast with the wavelength. The mean index doesn't rise from 656 nm to 486, where it is 2.88 and 2.61, so it has no Abbe number.", "Sunlight (AM1.5G) offers 34.9 mA/cm² above the band gap of 1.34 eV, of which a film 500 nm thick on a mirror, with no reflection at its front, absorbs 30.3. With only the radiative loss of a perfect absorber with that gap, a film's efficiency would be 29.1%.", "The remaining notes are on the crystal's structure and ground state.", "At its size, the gap in r²SCAN is typically 20 to 40% too narrow, by our tests, and can be under half the real one."]}, "run_times": {"this_property": ["HSE06 single point with band energies (12 atoms, 80 k-points, bands at 7 k-points): 27 s on 16 vCPUs (AMD EPYC).", "r²SCAN single point with independent-particle optics (12 atoms, 168 k-points, 84-point k-mesh for the optics, 125 bands, k·p interpolation between the k-points): 34 s on 16 vCPUs (AMD EPYC).", "r²SCAN single point with independent-particle optics (12 atoms, 168 k-points, 1 k-point for the optics, 48 empty bands): 17 s on 16 vCPUs (AMD EPYC).", "Together these used 21 vCPU-minutes."]}}